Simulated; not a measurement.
{"series": "Ions by the loss of CH3 from the acids RCOOH, in the gas", "what_changes": "the group R", "about": "These values are gathered from the members' own records, and the series may have further members that aren't given here. A pair of members is compared in the methods that have both. The methods disagree on it if two put it in opposite orders, each by more than any stated margin, and it's otherwise too close to tell if one is within that margin. Signs are counted likewise. A percentage is null where the mean size is within the margin. Agreement between methods doesn't show that they're right.", "quantities": [{"quantity": "the threshold at 0 K of dissociative attachment, with the electron on what is lost, in eV", "methods_and_checks": ["A threshold is the least energy that an electron has to bring for the parts at rest, with no barrier or resonance calculated, and a negative one means that the step gives out energy. Single points in PySCF, in a triple-zeta basis with diffuse functions (quadruple zeta for CCSD(T)), on ωB97X-D3(BJ) structures, with a shared spin–orbit shift and, unless the value is vertical, zero-point energy. A member may never have been made. Each ion has the lowest form that any start reached. Other isomers weren't searched for, and may lie lower. Thresholds of attachment aren't checked against measurements."], "members": [{"member": "e⁻ + AcOH → HOCO + CH3⁻", "ωB97M-V": 4.05, "PBE0-D3(BJ)": 4.06, "r²SCAN-D4": 3.9, "B2GP-PLYP-D3(BJ)": 4.01, "CCSD(T)": 3.99}, {"member": "e⁻ + EtCOOH → CH2C(O)OH + CH3⁻", "ωB97M-V": 3.64, "PBE0-D3(BJ)": 3.66, "r²SCAN-D4": 3.43, "B2GP-PLYP-D3(BJ)": 3.64, "CCSD(T)": 3.62}, {"member": "e⁻ + tBuCOOH → (CH3)2CC(O)OH + CH3⁻", "ωB97M-V": 3.25, "PBE0-D3(BJ)": 3.19, "r²SCAN-D4": 2.99, "B2GP-PLYP-D3(BJ)": 3.28, "CCSD(T)": 3.33}], "agreement": {"margin": 0.05, "all methods": {"on_each_member's_sign": {"agree": 3, "disagree": 0}, "on_each_pair's_order": {"agree": 3, "disagree": 0}}, "PBE0-D3(BJ) against ωB97M-V": {"on_each_member's_sign": {"agree": 3, "disagree": 0}, "on_each_pair's_order": {"agree": 3, "disagree": 0}, "mean_difference": -0.01, "mean_absolute_difference_as_percent_of_the_mean_size": 0.8, "mean_absolute_difference_in_changes_between_members_as_percent_of_their_mean_size": 10.0}, "r²SCAN-D4 against ωB97M-V": {"on_each_member's_sign": {"agree": 3, "disagree": 0}, "on_each_pair's_order": {"agree": 3, "disagree": 0}, "mean_difference": -0.207, "mean_absolute_difference_as_percent_of_the_mean_size": 5.7, "mean_absolute_difference_in_changes_between_members_as_percent_of_their_mean_size": 13.7}, "B2GP-PLYP-D3(BJ) against ωB97M-V": {"on_each_member's_sign": {"agree": 3, "disagree": 0}, "on_each_pair's_order": {"agree": 3, "disagree": 0}, "mean_difference": -0.00333, "mean_absolute_difference_as_percent_of_the_mean_size": 0.6, "mean_absolute_difference_in_changes_between_members_as_percent_of_their_mean_size": 8.7}, "CCSD(T) against ωB97M-V": {"on_each_member's_sign": {"agree": 3, "disagree": 0}, "on_each_pair's_order": {"agree": 3, "disagree": 0}, "mean_difference": 0.0, "mean_absolute_difference_as_percent_of_the_mean_size": 1.5, "mean_absolute_difference_in_changes_between_members_as_percent_of_their_mean_size": 17.5}}}, {"quantity": "the threshold at 0 K of dissociative ionisation, in eV", "methods_and_checks": ["A threshold is the least energy that an electron has to bring for the parts at rest, with no barrier or resonance calculated, and a negative one means that the step gives out energy. Single points in PySCF, in a triple-zeta basis with diffuse functions (quadruple zeta for CCSD(T)), on ωB97X-D3(BJ) structures, with a shared spin–orbit shift and, unless the value is vertical, zero-point energy. A member may never have been made. Each ion has the lowest form that any start reached. Other isomers weren't searched for, and may lie lower. The check that follows covers only the members that are marked as within it. On 16 measured thresholds of dissociative ionisation (of halomethanes, three hydrides and three carbonyls), ωB97M-V is off by a mean of 0.25 eV (2.1%), which passes the limit of 3% that was set beforehand, as do its trends."], "members": [{"member": "e⁻ + AcOH → HOCO⁺ + CH3 + 2 e⁻", "note": "It's within the check.", "ωB97M-V": 12.05, "PBE0-D3(BJ)": 12.08, "r²SCAN-D4": 11.89, "B2GP-PLYP-D3(BJ)": 11.94, "CCSD(T)": 12.04}, {"member": "e⁻ + EtCOOH → CH2C(O)OH⁺ (rearranged) + CH3 + 2 e⁻", "note": "CH2C(O)OH⁺ has 1 stretched or broken C–O bond (2.34 Å) and 1 new C–O contact at a bonding distance (1.37 Å). So this value isn't comparable with an intact ion's.", "ωB97M-V": 11.84, "PBE0-D3(BJ)": 11.94, "r²SCAN-D4": 11.77, "B2GP-PLYP-D3(BJ)": 11.75, "CCSD(T)": 11.81}, {"member": "e⁻ + tBuCOOH → (CH3)2CC(O)OH⁺ (rearranged) + CH3 + 2 e⁻", "note": "(CH3)2CC(O)OH⁺ has 1 stretched or broken C–H bond (2.52 Å) and 1 new O–H contact at a bonding distance (0.97 Å). So this value isn't comparable with an intact ion's.", "ωB97M-V": 10.39, "PBE0-D3(BJ)": 10.31, "r²SCAN-D4": 10.13, "B2GP-PLYP-D3(BJ)": 10.33, "CCSD(T)": 10.47}], "agreement": {"margin": 0.05, "all methods": {"on_each_member's_sign": {"agree": 3, "disagree": 0}, "on_each_pair's_order": {"agree": 3, "disagree": 0}}, "PBE0-D3(BJ) against ωB97M-V": {"on_each_member's_sign": {"agree": 3, "disagree": 0}, "on_each_pair's_order": {"agree": 3, "disagree": 0}, "mean_difference": 0.0167, "mean_absolute_difference_as_percent_of_the_mean_size": 0.6, "mean_absolute_difference_in_changes_between_members_as_percent_of_their_mean_size": 10.8}, "r²SCAN-D4 against ωB97M-V": {"on_each_member's_sign": {"agree": 3, "disagree": 0}, "on_each_pair's_order": {"agree": 3, "disagree": 0}, "mean_difference": -0.163, "mean_absolute_difference_as_percent_of_the_mean_size": 1.4, "mean_absolute_difference_in_changes_between_members_as_percent_of_their_mean_size": 11.4}, "B2GP-PLYP-D3(BJ) against ωB97M-V": {"on_each_member's_sign": {"agree": 3, "disagree": 0}, "on_each_pair's_order": {"agree": 3, "disagree": 0}, "mean_difference": -0.0867, "mean_absolute_difference_as_percent_of_the_mean_size": 0.8, "mean_absolute_difference_in_changes_between_members_as_percent_of_their_mean_size": 3.0}, "CCSD(T) against ωB97M-V": {"on_each_member's_sign": {"agree": 3, "disagree": 0}, "on_each_pair's_order": {"agree": 3, "disagree": 0}, "mean_difference": 0.0133, "mean_absolute_difference_as_percent_of_the_mean_size": 0.4, "mean_absolute_difference_in_changes_between_members_as_percent_of_their_mean_size": 6.6}}}, {"quantity": "the threshold at 0 K of dissociative attachment, with the electron on what remains, in eV", "methods_and_checks": ["A threshold is the least energy that an electron has to bring for the parts at rest, with no barrier or resonance calculated, and a negative one means that the step gives out energy. Single points in PySCF, in a triple-zeta basis with diffuse functions (quadruple zeta for CCSD(T)), on ωB97X-D3(BJ) structures, with a shared spin–orbit shift and, unless the value is vertical, zero-point energy. A member may never have been made. Each ion has the lowest form that any start reached. Other isomers weren't searched for, and may lie lower. Thresholds of attachment aren't checked against measurements."], "members": [{"member": "e⁻ + AcOH → HOCO⁻ + CH3", "ωB97M-V": 2.58, "PBE0-D3(BJ)": 2.71, "r²SCAN-D4": 2.5, "B2GP-PLYP-D3(BJ)": 2.57, "CCSD(T)": 2.53}, {"member": "e⁻ + EtCOOH → CH2C(O)OH⁻ + CH3", "ωB97M-V": 1.94, "PBE0-D3(BJ)": 1.94, "r²SCAN-D4": 1.7, "B2GP-PLYP-D3(BJ)": 1.87, "CCSD(T)": 1.91}, {"member": "e⁻ + tBuCOOH → (CH3)2CC(O)OH⁻ + CH3", "ωB97M-V": 1.99, "PBE0-D3(BJ)": 1.9, "r²SCAN-D4": 1.69, "B2GP-PLYP-D3(BJ)": 1.91, "CCSD(T)": 1.99}], "agreement": {"margin": 0.05, "all methods": {"on_each_member's_sign": {"agree": 3, "disagree": 0}, "on_each_pair's_order": {"agree": 2, "disagree": 0, "too_close_to_tell": 1}}, "PBE0-D3(BJ) against ωB97M-V": {"on_each_member's_sign": {"agree": 3, "disagree": 0}, "on_each_pair's_order": {"agree": 2, "disagree": 0, "too_close_to_tell": 1}, "mean_difference": 0.0133, "mean_absolute_difference_as_percent_of_the_mean_size": 3.4, "mean_absolute_difference_in_changes_between_members_as_percent_of_their_mean_size": 34.4}, "r²SCAN-D4 against ωB97M-V": {"on_each_member's_sign": {"agree": 3, "disagree": 0}, "on_each_pair's_order": {"agree": 2, "disagree": 0, "too_close_to_tell": 1}, "mean_difference": -0.207, "mean_absolute_difference_as_percent_of_the_mean_size": 9.5, "mean_absolute_difference_in_changes_between_members_as_percent_of_their_mean_size": 34.4}, "B2GP-PLYP-D3(BJ) against ωB97M-V": {"on_each_member's_sign": {"agree": 3, "disagree": 0}, "on_each_pair's_order": {"agree": 2, "disagree": 0, "too_close_to_tell": 1}, "mean_difference": -0.0533, "mean_absolute_difference_as_percent_of_the_mean_size": 2.5, "mean_absolute_difference_in_changes_between_members_as_percent_of_their_mean_size": 10.9}, "CCSD(T) against ωB97M-V": {"on_each_member's_sign": {"agree": 3, "disagree": 0}, "on_each_pair's_order": {"agree": 2, "disagree": 0, "too_close_to_tell": 1}, "mean_difference": -0.0267, "mean_absolute_difference_as_percent_of_the_mean_size": 1.2, "mean_absolute_difference_in_changes_between_members_as_percent_of_their_mean_size": 7.8}}}]}